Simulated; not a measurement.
{"formula": "LiNiPO4", "space_group": "Pnma", "property": "the optical frequencies, with the atoms that move in each", "method": {"name": "lattice dynamics at Γ, starting from the crystal as relaxed in r²SCAN0", "program": "our DFT code", "run_in": "r²SCAN0", "as_run": ["Our DFT code calculated the vibrations at Γ from displacements in r²SCAN0, for the relaxed crystal, in its magnetic order. The force constants come from a coarser k-mesh than usual, on which soft polar vibrations come out too soft."], "in_general": "The harmonic frequencies at the zone centre of the primitive cell are calculated in the ground state's own method and magnetic order, for a metal or an insulator. They leave out the longitudinal shift, anharmonicity and the rest of the zone, so they can't show that a crystal is stable. Against 15 or more crystals' measurements, r²SCAN's and HSE06's highest frequency was typically 2 or 3% off, more if soft. Our DFT code gives the force constants, or VASP the forces on displaced atoms, from which our own scripts take them. The scripts impose the crystal's symmetry and the acoustic sum rule, and find the modes."}, "notes": ["Our DFT code calculated the vibrations at Γ from displacements in r²SCAN0, for the relaxed crystal, in its magnetic order. The force constants come from a coarser k-mesh than usual, on which soft polar vibrations come out too soft."], "structure": {"cell": {"a": 9.98, "b": 5.818, "c": 4.647}, "sites": [["Li", "4a", 0, 0, 0], ["Ni", "4c", 0.2252, 0.25, 0.483], ["P", "4c", 0.4064, 0.25, 0.9167], ["O", "4c", 0.0493, 0.25, 0.7024], ["O", "4c", 0.4013, 0.25, 0.2418], ["O", "8d", 0.165, 0.5419, 0.2765]], "relaxed_in": "r²SCAN0", "starting_structure": "a measured one from the Crystallography Open Database"}, "values": {"lowest_optical_vibration_at_Γ_in_cm⁻¹": 117, "highest_vibration_at_Γ_without_the_longitudinal_shift_in_cm⁻¹": 1187}, "notes_on_the_results": {"notes": ["Optical vibrations at Γ in cm⁻¹, each with the element that has the largest share of its kinetic energy: 117 (53% Ni), 124 (60% Ni), 129 (42% O), 168 (53% O), 177 (71% Ni), 181 (63% Ni), 186 (45% O), 186 (68% O), 200 (85% O), 200 (81% Ni), 201 (44% O), 205 (58% Ni), 208 (62% Li), 209 (91% Ni), 219 (79% Li), 224 (60% Li), 232 (40% O), 246 (52% Li), 249 (44% O), 251 (68% Li), 259 (68% O), 262 (59% O), 263 (64% O), 265 (79% O), 265 (34% Li), 267 (56% O), 276 (53% Li), 294 (40% O), 297 (58% O), 312 (42% O), 315 (93% O), 318 (69% Li), 320 (54% Ni), 329 (55% Li), 334 (92% O), 336 (90% O), 338 (77% O), 361 (82% O), 367 (90% O), 371 (57% O), 377 (46% Li), 435 (98% O), 450 (77% Li), 451 (76% Li), 455 (97% O), 470 (91% O), 475 (96% O), 479 (87% O), 481 (98% O), 502 (82% Li), 509 (59% O), 523 (56% O), 534 (96% O), 557 (66% O), 559 (64% O), 591 (67% O), 596 (79% O), 598 (79% O), 609 (81% O), 610 (82% O), 619 (79% O), 655 (77% O), 660 (65% O), 675 (68% O), 677 (79% O), 976 (98% O), 977 (99% O), 983 (99% O), 983 (98% O), 985 (60% O), 993 (58% O), 1016 (58% O), 1026 (57% O), 1048 (59% O), 1060 (58% O), 1069 (60% O), 1112 (58% O), 1113 (56% O), 1127 (58% O), 1139 (55% O), 1187 (56% O). In a polar crystal these are the transverse frequencies.", "Each element's frequency in cm⁻¹, if one of its atoms moved in every primitive cell, all in step, with the other atoms held, as a root mean square over sites and directions: Li 371, Ni 237, P 766 and O 622. The root mean square of all the frequencies at Γ, with the three acoustic ones as zero, is 576 cm⁻¹."]}, "run_times": {"this_calculation": ["Our DFT code, r²SCAN0 finite-difference Γ-point phonons with their ground state (28 atoms, 18 k-points, spin-polarised): 1.7 h on 32 vCPUs (AMD EPYC)."]}}